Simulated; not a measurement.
{"formula": "Eu2Hf2O7", "space_group": "Fd-3m", "property": "band gap", "method": {"name": "HSE06, without phonons or spin–orbit coupling", "program": "dft", "known_error": "We have no test on trivalent europium, whose empty 4f level may set the gap, and in our tests on three chalcogenides of divalent europium, whose gaps start from 4f levels, HSE06 was 1 to 1.5 eV narrower than the measured gap."}, "notes": ["Spin–orbit coupling, which is left out, splits a partly filled f shell, and may change this gap markedly.", "The remaining notes are on the crystal's structure and ground state.", "r²SCAN puts Eu's filled 4f levels too high, which narrows the gap of a compound of divalent Eu or closes it, and its volume can be 5% too small. It also binds trivalent Eu too weakly, by about 0.6 eV for each Eu atom beyond its usual error, in our test against measurement.", "r²SCAN can choose the wrong magnetic order, or give one to a crystal that really has none."], "caution": "The crystal's structure or ground state is in some doubt; see the notes after the results.", "structure": {"origin_choice": 2, "cell": {"a": 10.567}, "sites": [["Eu", "16c", 0, 0, 0], ["Hf", "16d", 0.5, 0.5, 0.5], ["O", "8a", 0.125, 0.125, 0.125], ["O", "48f", 0.4151, 0.125, 0.125]], "relaxed_in": "r²SCAN", "starting_structure": "a calculated one from the Materials Project"}, "values": {"band_gap_eV": 2.96, "gap_type": "direct", "valence_top_at": "Γ", "conduction_bottom_at": "Γ", "least_direct_gap_eV": 2.96, "band_gap_with_spin_orbit_eV": null}, "ground_state": {"method": "r²SCAN", "program": "dft", "energy_above_hull_meV_per_atom": 0, "band_gap_eV": 0.39, "band_gap_with_spin_orbit_eV": 0.37, "magnetic_order": "ferromagnetic"}, "notes_on_the_results": {"notes": ["Both edges belong to the majority spin.", "HSE06 with spin–orbit coupling isn't set up here for magnets. The change that the coupling makes in r²SCAN would leave a gap of 2.94 eV, but what it does to this partly filled shell there needn't hold in HSE06.", "The remaining notes are on the crystal's structure and ground state.", "Its Eu has a moment of about 6 μB, which marks it as trivalent, or nearly so. The real trivalent ion has no moment in its ground state, since its orbital moment, which is left out here, cancels its spin. r²SCAN also puts its one empty majority-spin 4f level at or just above the Fermi level, which closes any real gap or makes it far too narrow."]}, "run_times": {"this_property": ["HSE06 single point with band energies (22 atoms, 3×3×3 k-mesh, bands at 3 k-points, spin-polarised): 87 s on 16 vCPUs (AMD EPYC)."]}}